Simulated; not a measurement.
{"formula": "Ba2BiIrO6", "space_group": "Fm-3m", "property": "vacancy", "of": {"defect": "Ba vacancy", "charge": 0}, "method": {"name": "r²SCAN supercell, relaxed in a fixed cell", "program": "dft", "known_error": "In 25 pure metals the vacancy's energy was 0.3 eV from the measured one on average and up to 1.1 eV off; no alloy or metallic compound was checked, and of magnetic compounds only two oxides, whose O vacancies were 0.3 and 0.9 eV too high."}, "notes": ["The values leave out spin–orbit coupling.", "The remaining notes are on the crystal's structure and ground state.", "Without a U, r²SCAN can turn an insulating oxide or halide with moments into a metal.", "The magnetic orders were compared without spin–orbit coupling, which is strong on Ir, and can change which is lowest.", "r²SCAN can give a metal moments that are too large, or that the real one lacks, and can choose the wrong order."], "caution": "The crystal's structure or ground state is in some doubt; see the notes after the results.", "structure": {"cell": {"a": 8.498}, "sites": [["Ba", "8c", 0.25, 0.25, 0.25], ["Bi", "4a", 0, 0, 0], ["Ir", "4b", 0.5, 0.5, 0.5], ["O", "24e", 0.2683, 0, 0]], "relaxed_in": "r²SCAN", "starting_structure": "a calculated one from the Materials Project"}, "values": {"formation_energy_with_its_atom_put_in_its_element_eV": null, "element_as": null, "change_of_net_moment_muB": null}, "ground_state": {"method": "r²SCAN", "program": "dft", "energy_above_hull_meV_per_atom": 26, "magnetic_order": "ferromagnetic"}, "notes_on_the_results": {"notes": ["Its energy isn't settled. The crystal itself has a lower form, into which the defect lets it relax. With the atom put back, the supercell of 60 atoms relaxes to 8 meV per atom under the crystal, or 0.45 eV in all. There O has moved furthest, by 0.32 Å, and to within 0.1 Å the space group is Cm. In a metal, so small a gain may come from the sampling of k-points. In a supercell of 60 atoms that repeats every 10.4 Å, the calculation gave 6.10 eV for the vacancy, against bcc Ba (space group Im-3m). The vacancy is set against the supercell relaxed without it, which lies 0.45 eV under the undistorted crystal. The cell's net moment changed by +2.00 μB. A lone vacancy's energy in this crystal may be very different, so nothing here counts as a value. A learned potential (PET-OMat) finds the crystal itself ready to distort, as DFT does, so DFT started from the undistorted crystal. Other minima weren't looked for, and one may be lower.", "The remaining notes are on the crystal's structure and ground state.", "Another structure of this formula, one from the Materials Project in space group P-1, lies 5 meV per atom below the crystal.", "The Ir ions lie on a symmetry axis and, by a rough count from the net moment, may have their d level partly filled. Uniform strains that split it led to no clearly lower state, but no run started from a Jahn–Teller distortion that alternates from ion to ion. So r²SCAN could have missed a gap that needs such a distortion, or an order of the orbitals or charges.", "Spin–orbit coupling takes the ground state's density of states at the Fermi level from 0.41 to 0.18 per eV per atom."]}, "run_times": {"this_property": ["The learned potential PET-OMat, relaxations of a supercell with a vacancy (59 atoms, 1 defect position): 1.7 min on 16 vCPUs (AMD EPYC).", "r²SCAN relaxation in a fixed cell, 2 runs (3×3×3 k-mesh, spin-polarised): 3.0 min (60 atoms, 7 steps) and 4.7 min (59 atoms, 12 steps) on 16 vCPUs (Intel Xeon).", "r²SCAN single point, 2 runs (10 atoms, spin-polarised): 32 s (162 k-points) and 1.9 min (1,080 k-points) on 4 vCPUs (Intel Xeon).", "r²SCAN single point, 2 runs (180 k-points, spin-polarised): 9.4 min (60 atoms) and 9.5 min (59 atoms) on 16 vCPUs (Intel Xeon).", "Together these used 7.7 vCPU-hours.", "Its runs, timed or not, include those on the perfect crystal, but not any shared ones behind its element's energy."]}}